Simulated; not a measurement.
{"formula": "Gd2W2O9", "space_group": "P2_1/c", "property": "orbital make-up of the electronic states", "method": {"name": "r²SCAN, with Löwdin's projections of the states", "program": "our DFT code", "known_error": "In our tests on 61 crystals, our DFT code and VASP agreed within 0.05 eV on a centre and 1 point on a share nine times in ten, but another choice of orbitals often changes a share by 10 to 60% of itself, and typically moves a centre by 0.1 eV, or by 0.3 for an early metal's d and 0.7 for a metal's p."}, "notes": ["Our DFT code projects the states on free atoms' orbitals, made orthogonal by Löwdin's method, and our own script averages over energy, so counts and shares are approximate.", "A shell's centre is the mean energy of the middle 80% of its filled states, over all its element's atoms, and its marks are the means around their 10% and 90% points. Its count includes its share of the bonds, so a formally empty shell has one too.", "What a shell has below the lowest energy that is counted, as in the 2s bands of N, O and F, is left out, so its count can be short.", "r²SCAN puts Gd's filled 4f states about 3 eV too high, and its empty ones too low.", "Energies are from the valence-band top, and states are counted down to −12 eV. A shell may have gaps between its marks, so its centre is a mean and needn't be a level. Weight in a distant band can pull a mark far out, and the centre too.", "The shares of the highest filled and the lowest empty state are means over any states that are degenerate with them. Those within 0.3 eV can differ, since a flatter band nearby can outweigh that state.", "The rest of the states lies in shells that aren't named, such as most elements' outer s, or in no orbital, as between the atoms. Most metals' empty p shells aren't projected on, so their neighbours' counts and shares take in part of that weight.", "The d shell of Gd is wide enough to take in part of the neighbours' states, so its weight in the filled states can be too high.", "These states are calculated without spin–orbit coupling, which would split Gd 4f and W 5d.", "The remaining notes are on the crystal's structure and ground state.", "In a wide-gap oxide of Ti, V, Nb, Ta, Mo or W, the gap in r²SCAN is typically 0 to 15% below the measured edge of absorption, by our tests.", "r²SCAN can choose the wrong magnetic order, or give one to a crystal that really has none."], "caution": "The crystal's structure or ground state is in some doubt; see the notes after the results.", "values": {"filled_shells": {"Gd 5d": {"electrons_per_atom": 1.1, "centre_eV": -3.05, "lower_mark_eV": -5.1, "upper_mark_eV": -1.0}, "Gd 4f": {"electrons_per_atom": 7.1, "centre_eV": -2.56, "lower_mark_eV": -2.9, "upper_mark_eV": -2.0}, "W 5d": {"electrons_per_atom": 3.0, "centre_eV": -4.26, "lower_mark_eV": -5.3, "upper_mark_eV": -2.3}, "O 2p": {"electrons_per_atom": 4.8, "centre_eV": -2.37, "lower_mark_eV": -4.9, "upper_mark_eV": -0.6}}, "shares_within_0.3_eV_of_the_valence_band_top_percent": {"O 2p": 94, "Gd 5d": 2, "W 5d": 1, "Gd 4f": 1, "the rest": 1}, "shares_within_0.3_eV_of_the_conduction_band_bottom_percent": {"W 5d": 60, "O 2p": 23, "Gd 4f": 7, "Gd 5d": 7, "the rest": 4}, "shares_of_the_highest_filled_state_percent": {"O 2p": 95, "Gd 4f": 1, "Gd 5d": 1, "W 5d": 1, "the rest": 1}, "shares_of_the_lowest_empty_state_percent": {"W 5d": 58, "O 2p": 22, "Gd 5d": 10, "Gd 4f": 5, "the rest": 5}}, "structure": {"cell": {"a": 7.579, "b": 9.726, "c": 9.19, "beta": 107.8}, "sites": [["Gd", "4e", 0.2107, 0.0474, 0.43], ["Gd", "4e", 0.2723, 0.0574, 0.8429], ["W", "4e", 0.0765, 0.7231, 0.4633], ["W", "4e", 0.4336, 0.7551, 0.7657], ["O", "4e", 0.0037, 0.0933, 0.1806], ["O", "4e", 0.0538, 0.1047, 0.6075], ["O", "4e", 0.0919, 0.2062, 0.931], ["O", "4e", 0.2366, 0.6341, 0.1439], ["O", "4e", 0.2455, 0.6848, 0.8643], ["O", "4e", 0.273, 0.6208, 0.5801], ["O", "4e", 0.3955, 0.2136, 0.3362], ["O", "4e", 0.4433, 0.0927, 0.6553], ["O", "4e", 0.489, 0.1153, 0.0909]], "relaxed_in": "r²SCAN", "starting_structure": "a calculated one from the Materials Project"}, "ground_state": {"method": "r²SCAN", "program": "our DFT code", "energy_above_hull_meV_per_atom": 0, "magnetic_order": "antiferromagnetic", "kind_of_order_is_decided_in_this_method": false}, "notes_on_the_results": {"notes": ["The remaining notes are on the crystal's structure and ground state.", "Learned potentials relaxed some other structures of this formula and put them higher, and DFT didn't calculate them, so one may still be lower.", "The magnetic order is undecided, since the lowest states are too close to rank with confidence."]}, "run_times": {"this_property": ["Our DFT code, r²SCAN single point with density of states (52 atoms, 36 k-points, 336-point k-mesh for the density of states, spin-polarised): 13 min on 16 vCPUs (AMD EPYC)."]}}